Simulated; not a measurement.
{"formula": "MgPt5Ag2", "space_group": "I4/mmm", "property": "relaxed structure and formation energy", "method": {"name": "r²SCAN", "program": "our DFT code", "known_error": "On alloys and other crystals with few anions or none in our tests, it missed measured formation enthalpies by 0.05 eV per atom and volumes by 1.5% on average. Its competing phases and elements may have used any of our builds. Put on one zero, their energies agreed within 0.13 meV per atom in nine of ten, but about one magnetic run in fifty ended in another state."}, "notes": ["A learned potential took the relaxation's first steps, and DFT finished it. No distortion of lower symmetry was looked for, except any that an order of spins or orbitals brings, so the crystal may be unstable against one.", "The values with spin–orbit coupling rest on a further run, with no atom moved. All the others leave it out. In our tests on six compounds, our DFT code and VASP differed by 0.01 eV per atom on average in the coupling's effect on the formation energy.", "The hull is built from a list of measured and predicted phases of these elements, in the same method. Most of those were relaxed by a learned potential and then loosely by DFT, which in a few left the potential's cell as it was.", "In our tests the cohesive energies of 22 transition metals missed by 0.4 eV per atom on average, and a compound carries its elements' errors in proportion.", "The states at the Fermi level are averaged over about 0.1 eV.", "A label such as Pt1 counts that element's sites, in the structure's order.", "The formation energy is relative to hcp Mg, fcc Pt and fcc Ag.", "Our list of phases has no other structure of this formula, so none was compared."], "structure": {"cell": {"a": 3.961, "c": 15.988}, "sites": [["Mg", "2a", 0, 0, 0], ["Pt", "2b", 0, 0, 0.5], ["Pt", "8g", 0, 0.5, 0.1192], ["Ag", "4e", 0, 0, 0.2507]], "relaxed_in": "r²SCAN", "before_relaxation": {"source": "a calculated one from the Alexandria database", "space_group": "I4/mmm", "cell": {"a": 4.001, "c": 16.067}, "sites": [["Mg", "2a", 0, 0, 0], ["Pt", "2b", 0, 0, 0.5], ["Pt", "8g", 0, 0.5, 0.1192], ["Ag", "4e", 0, 0, 0.2505]]}}, "values": {"formation_energy_eV_per_atom": -0.304, "energy_above_hull_meV_per_atom": 50, "cohesive_energy_eV_per_atom": 4.79, "band_gap_eV": 0.0, "states_at_fermi_level_per_eV_per_atom": 0.84, "unenhanced_sommerfeld_coefficient_mJ_per_K2_per_mol_of_atoms": 1.98, "density_g_per_cm3": 16.09, "volume_Å3_per_atom": 15.68, "magnetic_order": "none", "formation_energy_with_spin_orbit_eV_per_atom": -0.279, "band_gap_with_spin_orbit_eV": 0.0, "states_at_fermi_level_with_spin_orbit_per_eV_per_atom": 0.81, "dimensions_of_bonding": 3, "is_polar": false, "nearest_neighbours_Å": {"Mg–Pt": 2.75, "Pt–Pt": 2.75, "Ag–Ag": 2.8}, "neighbours": {"Mg": "12 Pt (8 at 2.75 and 4 at 2.80 Å) [cuboctahedron]", "Pt1": "8 Pt at 2.75 Å and 4 Mg at 2.80 Å [cuboctahedron]", "Pt2": "2 Mg at 2.75 Å, 6 Pt (2 at 2.75 and 4 at 2.80 Å) and 4 Ag (2 at 2.87 and 2 at 2.89 Å) [cuboctahedron]", "Ag": "4 Ag at 2.80 Å and 8 Pt (4 at 2.87 and 4 at 2.89 Å) [cuboctahedron]"}, "shortest_distances_of_other_pairs_Å": {"Mg–Mg": 3.96}, "lowest_mixture_of_other_formulas": [{"formula": "PtAg", "space_group": "R-3m", "share_of_atoms": 0.5, "formation_energy_eV_per_atom": -0.082, "structure_is_from": "the Materials Project"}, {"formula": "MgPt3", "space_group": "Pm-3m", "share_of_atoms": 0.5, "formation_energy_eV_per_atom": -0.625, "structure_is_from": "the Materials Project"}], "energy_above_that_mixture_meV_per_atom": 50}, "notes_on_the_results": {"notes": ["No lower state came from starting with parallel or opposed spins. The first, coarse run had moments, which died in the relaxation."]}, "run_times": {"relaxation_and_ground_state": ["The learned potential PET-MAD, first guess at the structure, which DFT may not use (8 atoms): 18 s on 4 vCPUs (AMD EPYC).", "Our DFT code, r²SCAN single point, 12 runs (8 atoms): from 5 s (243 k-points, light settings) to 20 s (243 k-points, spin-polarised, light settings) on 4 vCPUs (AMD EPYC), summing to 2.6 min.", "Our DFT code, r²SCAN single point, 5 runs (16 atoms, spin-polarised, light settings): from 12 s (196 k-points) to 24 s (288 k-points) on 16 vCPUs (AMD EPYC), summing to 87 s.", "Our DFT code, r²SCAN relaxation, 2 runs (8 atoms, 400 k-points, spin-polarised, 5 steps): 13 s each on 16 vCPUs (AMD EPYC).", "Our DFT code, r²SCAN single point with band energies (8 atoms, 400 k-points, bands at 172 k-points): 20 s on 4 vCPUs (AMD EPYC).", "Our DFT code, r²SCAN single point with density of states (8 atoms, 144 k-points, 1,152-point k-mesh for the density of states): 16 s on 4 vCPUs (AMD EPYC).", "Our DFT code, r²SCAN+SOC single point with density of states (8 atoms, 144 k-points, 1,152-point k-mesh for the density of states): 22 s on 16 vCPUs (AMD EPYC).", "Together these used 50 vCPU-minutes."]}}